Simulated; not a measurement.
{"formula": "Hf6NbSn2", "space_group": "P-62m", "property": "optical response and colour of a metal", "method": {"name": "r²SCAN", "program": "dft", "known_error": "In our tests on 21 metals, its reflectance near 633 nm missed the measured one by 4 percentage points in the median, but by 19 to 28 in copper, TiN and AuAl₂, and in an earlier test by 38 in VN."}, "notes": ["The spectrum is that of independent particles, without local fields or spin–orbit coupling. The free electrons' damping isn't calculated, but taken as 0.1 eV. The transitions between bands are smeared by 0.1 eV, and their lifetimes, which would smooth peaks and dips, are left out.", "A reflectance is a flat surface's at normal incidence, and the colour is that of its mirror reflection in daylight. They and ε are means over polarisations. The film is free-standing and has that mean ε, and the sunlight is AM1.5G. The sphere is far smaller than the wavelength, and a value for a range is a mean over photon energy.", "The lowest plasmon is taken as the first energy at which ε₁ rises through zero with an ε₂ under 2, or under 5 if that zero is sharp. The strongest peak of energy loss can lie far higher. Over 8 eV ε₁ often grazes zero, so the plasmon can be many eV wide, and another zero could have counted. Its energy hasn't been tested against measurement."], "values": {"unscreened_plasma_energy_of_free_electrons_eV": 2.35, "least_unscreened_plasma_energy_over_polarisations_eV": 1.8, "polarisation_of_plasmon_and_onset": "along c", "lowest_plasmon_eV": 16.95, "interband_onset_eV": null, "reflectance_percent": {"450 nm": 53, "550 nm": 54, "633 nm": 56, "650 nm": 57}, "permittivity_at_633_nm": {"ε1": 0.57, "ε2": 24}, "interband_ε2": {"0.5 eV": 76, "0.75 eV": 49, "1 eV": 43, "1.25 eV": 35, "1.5 eV": 28, "2 eV": 23, "3 eV": 14, "5 eV": 10}, "colour_CIELAB": {"L*": 79, "a*": 0, "b*": 2, "C*": 2}, "sunlight_absorbed_by_an_opaque_piece_percent": 42, "daylight_through_a_10_nm_film_percent": 21, "width_of_hyperbolic_range_eV": 0.0, "absorption_of_a_small_sphere_in_water_um2_per_um3": {"400 to 700 nm": 14, "700 to 1350 nm": 4.3}, "mean_interband_ε2_from_800_to_2500_nm": 44}, "structure": {"cell": {"a": 7.668, "c": 3.893}, "sites": [["Hf", "3f", 0.3998, 0, 0], ["Hf", "3g", 0.7524, 0, 0.5], ["Nb", "1a", 0, 0, 0], ["Sn", "2d", "1/3", "2/3", 0.5]], "relaxed_in": "r²SCAN", "starting_structure": "a calculated one from the Alexandria database"}, "ground_state": {"method": "r²SCAN", "program": "dft", "energy_above_hull_meV_per_atom": 57, "magnetic_order": "none"}, "notes_on_the_results": {"notes": ["The free electrons' plasma energy is 2.35 eV (1.8 across c and 3.2 along c). The plasmon is given for light polarised along c, where the crystal conducts best. That polarisation's ε₁ first rises through zero at 0.39 eV, but with an ε₂ of 81 that is too damped to count as a plasmon. The lowest zero that is sharp, or has little loss, is the plasmon at 16.95 eV.", "For light polarised along c, the ε₂ of the transitions between bands is already over 1 at 0.3 eV, the lowest energy that is looked at, so no onset is given. A clear window, in which it stays under 1 just above the plasmon, is looked for only where the plasmon lies under 5 eV.", "At 633 nm, by axis, ε is 2.3 + 27i across c and −2.8 + 18i along c.", "The absorption of a small sphere of it in water has no strong, clear peak between 0.5 and 5 eV, but rises to 50 μm² per μm³ by 5 eV. The sphere's plasmon needs ε₁ near −3.5 and a small ε₂.", "From 2.10 eV to 3.28 eV, ε₁ is negative for one polarisation and positive for another, and that is the widest of several such stretches. But to count as hyperbolic it has to be larger in size than ε₂ in both, and no such range is 0.05 eV wide. Within that stretch it comes nearest at 2.69 eV, where ε is −4.5 + 16i across c and 5.2 + 18i along c."]}, "run_times": {"this_property": ["r²SCAN single point with independent-particle optics (9 atoms, 396 k-points, 191 bands, k·p interpolation between the k-points): 3.8 min on 4 vCPUs (Intel Xeon)."]}}